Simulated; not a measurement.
{"series": "A molecule breaks one of a surface atom's bonds (the etchant: F₂; the proton's relay: none; the surface: Si(100)-(2×1), with one F on each dimer atom; the site: 1; the bond: to *SiF (a dimer bond); the atom's end groups: F; the atom's bonds to the solid: 3)", "what_changes": "the reacting element", "about": "These values are gathered from the members' own records, and the series may have further members that aren't given here. A pair of members is compared in the methods that have both. The methods disagree on it if two put it in opposite orders, each by more than any stated margin, and it's otherwise too close to tell if one is within that margin. Signs are counted likewise. A percentage is null where the mean size is within the margin. Agreement between methods doesn't show that they're right.", "quantities": [{"quantity": "the reaction energy, in eV", "methods_and_checks": ["Plane-wave PAW DFT on slabs in the DFT code, with no zero-point terms. A learned potential proposed the structures, r²SCAN+rVV10 converged them, and any other method is a single point on those. Where 17 saddles from the same search were set against experiments, mostly for small molecules on silicon and metals, r²SCAN+rVV10's energy from the gas was off by 0.38 eV on average (70% of their mean size), and too low in 16. Against seven measured activation energies of eliminations from silanes, halodisilanes and germanes in the gas, r²SCAN+rVV10 with zero-point terms was off by 0.18 eV on average (8%), and missed our mark on the changes between like reactions (0.28 eV off, or about 100% of their mean size). On those molecules ωB97M-V (7%) and CCSD(T) (5%) met our marks. The highest step of one atom's removal didn't predict the measured activation energies of eight whole etches of Si and SiO₂, and missed our mark. Three of those, all by halogens or their atoms, had a stage for which no path to a stable product was found, and the other five were off by 0.8 eV on average (about 80%). RPBE has no dispersion term, so can put a state that dispersion binds, as it does a large adsorbed molecule, far too high. The methods' agreement is therefore also counted without it."], "members": [{"member": "Ge", "note": "Its own record lists a doubt. A search for the etchant's first reaction there has a record of its own.", "r²SCAN+rVV10": -7.67, "HSE06-D3(BJ)": -7.36, "rev-vdW-DF2": -7.18, "RPBE": -6.45, "ωB97M-V": -7.74}, {"member": "Si", "note": "Its own record lists a doubt. A search for the etchant's first reaction there has a record of its own.", "r²SCAN+rVV10": -8.54, "HSE06-D3(BJ)": -8.24, "rev-vdW-DF2": -8.01, "RPBE": -7.25, "ωB97M-V": -8.64}], "agreement": {"margin": 0.03, "all methods but RPBE": {"on_each_member's_sign": {"agree": 2, "disagree": 0}, "on_each_pair's_order": {"agree": 1, "disagree": 0}}, "all methods": {"on_each_member's_sign": {"agree": 2, "disagree": 0}, "on_each_pair's_order": {"agree": 1, "disagree": 0}}, "HSE06-D3(BJ) against r²SCAN+rVV10": {"on_each_member's_sign": {"agree": 2, "disagree": 0}, "on_each_pair's_order": {"agree": 1, "disagree": 0}, "mean_difference": 0.305, "mean_absolute_difference_as_percent_of_the_mean_size": 3.8, "mean_absolute_difference_in_changes_between_members_as_percent_of_their_mean_size": 1.1}, "rev-vdW-DF2 against r²SCAN+rVV10": {"on_each_member's_sign": {"agree": 2, "disagree": 0}, "on_each_pair's_order": {"agree": 1, "disagree": 0}, "mean_difference": 0.51, "mean_absolute_difference_as_percent_of_the_mean_size": 6.3, "mean_absolute_difference_in_changes_between_members_as_percent_of_their_mean_size": 4.6}, "ωB97M-V against r²SCAN+rVV10": {"on_each_member's_sign": {"agree": 2, "disagree": 0}, "on_each_pair's_order": {"agree": 1, "disagree": 0}, "mean_difference": -0.085, "mean_absolute_difference_as_percent_of_the_mean_size": 1.0, "mean_absolute_difference_in_changes_between_members_as_percent_of_their_mean_size": 3.4}, "RPBE against r²SCAN+rVV10": {"on_each_member's_sign": {"agree": 2, "disagree": 0}, "on_each_pair's_order": {"agree": 1, "disagree": 0}, "mean_difference": 1.25, "mean_absolute_difference_as_percent_of_the_mean_size": 15.5, "mean_absolute_difference_in_changes_between_members_as_percent_of_their_mean_size": 8.0}}}]}